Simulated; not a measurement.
{"formula": "Ba3Sn2", "space_group": "P4_32_12", "property": "band gap", "method": {"name": "HSE06, without phonons or spin–orbit coupling, but for the values that name the coupling", "program": "dft"}, "notes": ["HSE06's band edges were sought on its k-mesh, at points where the ground state's bands lie at or near their edges, and where its own levels pointed to a narrower gap. So a place that symmetry doesn't fix is usually taken from those bands, and is only rough.", "The change that spin–orbit coupling makes to the gap is from HSE06 made self-consistent with it.", "Coordinates of k are in the reciprocal axes of the conventional cell."], "values": {"band_gap_eV": 0.75, "gap_type": "indirect", "valence_top_at": "near k = (0.35, 0.35, 0)", "conduction_bottom_at": "near k = (0.17, 0, 0)", "least_direct_gap_eV": 0.92, "least_direct_gap_at": "near k = (0.21, 0.04, 0)", "band_gap_with_spin_orbit_eV": 0.71, "least_direct_gap_with_spin_orbit_eV": 0.86}, "structure": {"cell": {"a": 6.68, "c": 18.021}, "sites": [["Ba", "4a", 0.1765, 0.1765, 0], ["Ba", "8b", 0.0834, 0.3411, 0.386], ["Sn", "8b", 0.0851, 0.1723, 0.7974]], "relaxed_in": "r²SCAN", "starting_structure": "a calculated one from the Materials Project"}, "ground_state": {"method": "r²SCAN", "program": "dft", "energy_above_hull_meV_per_atom": 0, "band_gap_eV": 0.64, "band_gap_with_spin_orbit_eV": 0.61, "magnetic_order": "none"}, "notes_on_the_results": {"on_the_method": {"known_error": "In our tests on 27 semiconductors to which it gave under 1 eV, HSE06 missed the measured gap by 0.2 eV on average."}}, "run_times": {"this_property": ["HSE06 single point with band energies (20 atoms, 16 k-points, bands at 4 k-points): 62 s on 32 vCPUs (AMD EPYC).", "HSE06 single point with band energies (20 atoms, 9 k-points, bands at 3 k-points): 33 s on 16 vCPUs (AMD EPYC).", "HSE06+SOC single point with band energies (20 atoms, 9 k-points, bands at 3 k-points): 18 min on 8 vCPUs (AMD EPYC).", "Together these used 3.1 vCPU-hours."]}}